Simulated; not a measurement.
{"formula": "BaGa(BO3)F2", "space_group": "P6_3/m", "property": "surface energy and band edges", "of": {"face": "(1 0 -1 0)", "termination": "half a plane of Ba, with O at 0.28 Å beneath it as cut"}, "method": {"name": "r²SCAN on a slab, with HSE06 for the band edges that are marked so", "program": "dft", "known_error": "In our tests on ten faces, ionisation energies were on average 0.4 eV off in HSE06 and 0.8 in r²SCAN, and up to 1.1 and 1.7 too low (MgO), and seven faces' affinities 0.3 and 0.4 eV off on average, and up to 0.9 and 1.2; the surface energy is untested."}, "notes": ["The band edges are the crystal's own, and leave out the face's states in the gap.", "The cut leaves half of one plane on each side, and a face that ends in a whole plane can have very different values.", "The cut breaks 12.8 Ba–F (2.86 Å), 12.8 Ba–O (2.94 Å) and 4.3 Ga–O (1.86 Å) bonds per nm², for the two new faces together.", "The slab is bare and stoichiometric. A learned potential (PET-OMat) chose its cut and starting positions, from which r²SCAN relaxed it, with its middle held. A reconstruction may have been missed.", "The remaining notes are on the crystal's structure and ground state.", "The gap in r²SCAN is typically 20 to 30% too narrow, by our tests."], "caution": "Some of these results are doubtful; see the notes after them.", "structure": {"cell": {"a": 4.894, "c": 9.579}, "sites": [["Ba", "2b", 0, 0, 0], ["Ga", "2c", "1/3", "2/3", 0.25], ["B", "2d", "2/3", "1/3", 0.25], ["O", "6h", 0.3753, 0.0652, 0.25], ["F", "4f", "1/3", "2/3", 0.0457]], "relaxed_in": "r²SCAN", "starting_structure": "a measured one from the Crystallography Open Database", "slab": {"atoms": 80, "thickness_A": 21.2, "surface_cell": {"a": 4.89, "b": 9.58, "gamma": 90.0}}}, "values": {"surface_energy_J_per_m2": 0.91, "ionisation_energy_eV": 6.43, "electron_affinity_eV": 0.41, "ionisation_energy_hse06_eV": 7.28, "electron_affinity_hse06_eV": 0.07, "gap_at_face_eV": 4.67, "filled_surface_states_above_valence_top_eV": 1.02, "empty_surface_states_below_conduction_bottom_eV": 0.33, "tensile_surface_stress_averaged_over_directions_N_per_m": 0.0, "outer_atoms_move_out_from_slab_middle_A": {"Ba": -0.23}}, "ground_state": {"method": "r²SCAN", "program": "dft", "energy_above_hull_meV_per_atom": 0, "magnetic_order": "none"}, "notes_on_the_results": {"notes": ["Relaxing moves F atoms by up to 2.3 Å, so the values are of a face that has rearranged, and may no longer end as it was cut.", "The lowest of the face's empty states lies only 0.73 eV under the vacuum level, and so may reach well outside the face.", "The gap is wider than any in our tests, so the band edges may be off by more than in those."]}, "run_times": {"this_property": ["The learned potential PET-OMat, first guess at the structure, which DFT may not use (16 atoms): 12 s on 4 vCPUs (AMD EPYC).", "The learned potential PET-OMat, screening and relaxations of candidate slabs, 4 runs: from 4.2 min (at most 128 atoms, 1 face) to 15 min (at most 128 atoms, 13 faces) on 16 vCPUs (AMD EPYC), summing to 32 min.", "r²SCAN single point, 5 runs (cell with vacuum): from 15 s (48 atoms, 25 k-points) to 74 s (80 atoms, 15 k-points) on 16 vCPUs, summing to 2.6 min.", "r²SCAN single point, 2 runs (cell with vacuum): 36 s (32 atoms, 9 k-points) and 76 s (48 atoms, 6 k-points) on 4 vCPUs (Intel Xeon).", "r²SCAN single point, 4 runs: from 7 s (16 atoms, 75 k-points) to 28 s (16 atoms, 80 k-points) on 4 vCPUs, summing to 78 s.", "r²SCAN single point, 2 runs (cell with vacuum): 24 s (64 atoms, 10 k-points) and 31 s (48 atoms, 15 k-points) on 16 vCPUs (AMD EPYC).", "r²SCAN relaxation in a fixed cell, 3 runs (cell with vacuum): from 10 s (32 atoms, 16 k-points, 4 steps) to 57 s (64 atoms, 8 k-points, 9 steps) on 16 vCPUs, summing to 1.9 min.", "r²SCAN relaxation in a fixed cell, 3 runs (cell with vacuum): from 13 s (48 atoms, 16 k-points, 3 steps) to 98 s (96 atoms, 8 k-points, 8 steps) on 16 vCPUs (Intel Xeon), summing to 3.1 min.", "r²SCAN single point with band energies, 3 runs (cell with vacuum): from 50 s (48 atoms, 25 k-points, bands at 14 k-points) to 3.4 min (96 atoms, 10 k-points, bands at 22 k-points) on 16 vCPUs (Intel Xeon), summing to 5.4 min.", "r²SCAN single point with band energies, 2 runs (16 atoms, bands at 1 k-point): 12 s (32 k-points) and 13 s (75 k-points) on 4 vCPUs (Intel Xeon).", "HSE06 single point with band energies (16 atoms, 32 k-points, bands at 1 k-point): 19 s on 16 vCPUs (Intel Xeon).", "HSE06 single point, 3 runs (cell with vacuum): from 25 s (32 atoms, 9 k-points) to 2.5 min (48 atoms, 6 k-points) on 16 vCPUs (Intel Xeon), summing to 4.7 min.", "Together these used 14 vCPU-hours.", "These runs were for 3 cuts of its faces together."]}}